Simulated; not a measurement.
{"formula": "Cs2TcI5Cl", "space_group": "I4mm", "property": "band gap", "method": {"name": "HSE06, without phonons or spin–orbit coupling", "program": "dft", "known_error": "In our one test on a magnet of a 4d or 5d metal HSE06's gap was about 2 eV wider than the measured one, and in 44 magnetic insulators of 3d metals it missed by 0.7 eV on average."}, "notes": ["Whether the gap is direct is judged in the zone of the magnetic cell, which is twice as large as the crystal's primitive cell and folds its bands.", "Spin–orbit coupling, which is left out, may change this gap.", "The remaining notes are on the crystal's structure and ground state.", "r²SCAN+rVV10 can choose the wrong magnetic order, or give one to a crystal that really has none."], "values": {"band_gap_eV": 1.91, "gap_type": "direct", "least_direct_gap_eV": 1.91, "band_gap_with_spin_orbit_eV": null}, "structure": {"cell": {"a": 7.982, "c": 11.201}, "sites": [["Cs", "4b", 0, 0.5, 0], ["Tc", "2a", 0, 0, 0.2471], ["I", "2a", 0, 0, 0.4906], ["I", "8c", 0.2433, 0.2433, 0.2493], ["Cl", "2a", 0, 0, 0.0348]], "relaxed_in": "r²SCAN+rVV10", "starting_structure": "a calculated one from the Alexandria database"}, "ground_state": {"method": "r²SCAN+rVV10", "program": "dft", "energy_above_hull_meV_per_atom": 16, "band_gap_eV": 1.19, "band_gap_with_spin_orbit_eV": 1.05, "magnetic_order": "antiferromagnetic"}, "notes_on_the_results": {"notes": ["HSE06 with spin–orbit coupling isn't set up here for magnets. The change that the coupling makes in r²SCAN+rVV10 would leave a gap of 1.77 eV, but what it does to this partly filled shell there needn't hold in HSE06."]}, "run_times": {"this_property": ["HSE06 single point with band energies (18 atoms, 16 k-points, bands at 4 k-points, spin-polarised): 2.3 min on 32 vCPUs (Intel Xeon)."]}}